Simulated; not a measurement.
{"formula": "SrMgCoF6", "space_group": "P-31c", "property": "electronic permittivity and Born charges", "method": {"name": "HSE06 perturbation theory, with the ions held, on the structure from r²SCAN+U (U = 2.3 eV on Co), in its magnetic order", "program": "dft", "known_error": "In our tests of HSE06 on 15 magnetic insulators, beside four in which it gave no value or didn't finish, the electronic permittivity was typically 6% from the measured one, and no crystal's mean error was much over 10%, except in two compounds of Eu, whose values were 20 and 51% too high."}, "notes": ["The indices and the reflectance, at normal incidence, hold well below the gap and above the vibrations, and the polarisability is by Clausius and Mossotti's relation. A single permittivity is a mean over directions, and the single index and the reflectance follow from the mean electronic permittivity. The principal indices are listed lowest first, and the birefringence is their spread.", "Tensors have x along a and y in the plane of a and b, and a Born tensor is that of the atom at its site's listed position, with a row for each direction of the field.", "The structure's stability wasn't tested in HSE06.", "The remaining notes are on the crystal's structure and ground state.", "In our tests on five chlorides and bromides, the gap in r²SCAN with a U was up to 1.5 eV too narrow. We have tested no fluoride, whose gap may be several eV too narrow.", "r²SCAN+U can choose the wrong magnetic order, or give one to a crystal that really has none."], "caution": "The crystal's structure or ground state is in some doubt; see the notes after the results.", "structure": {"cell": {"a": 5.3, "c": 10.347}, "sites": [["Sr", "2b", 0, 0, 0], ["Mg", "2c", "1/3", "2/3", 0.25], ["Co", "2d", "2/3", "1/3", 0.25], ["F", "12i", 0.0083, 0.3667, 0.1446]], "relaxed_in": "r²SCAN+U (U = 2.3 eV on Co)", "starting_structure": "a calculated one from the Alexandria database"}, "values": {"electronic_permittivity": 2.03, "refractive_index": 1.43, "principal_refractive_indices": [1.417, 1.43, 1.43], "birefringence": 0.014, "reflectance_below_the_gap": 0.031, "electronic_polarisability_Å3_per_formula_unit": 7.7, "electronic_permittivity_tensor": [[2.05, 0, 0], [0, 2.05, 0], [0, 0, 2.01]], "born_charges_e": [{"site": "Sr", "mean": 2.45, "tensor": [[2.35, -0.06, 0], [0.06, 2.35, 0], [0, 0, 2.64]]}, {"site": "Mg", "mean": 1.99, "tensor": [[2.11, 0, 0], [0, 2.11, 0], [0, 0, 1.75]]}, {"site": "Co", "mean": 2.09, "tensor": [[2.16, 0, 0], [0, 2.16, 0], [0, 0, 1.93]]}, {"site": "F", "mean": -1.09, "tensor": [[-1.2, 0, 0.24], [-0.01, -1.0, -0.22], [0.25, -0.23, -1.05]]}]}, "ground_state": {"method": "r²SCAN+U", "program": "dft", "energy_above_hull_meV_per_atom": 25, "magnetic_order": "ferromagnetic", "kind_of_order_is_decided_in_this_method": false}, "notes_on_the_results": {"notes": ["The remaining notes are on the crystal's structure and ground state.", "The magnetic order is undecided, since the lowest states are too close to rank with confidence."]}, "run_times": {"this_property": ["HSE06 single point (18 atoms, 12 k-points, spin-polarised): 46 s on 16 vCPUs (AMD EPYC).", "HSE06 DFPT permittivity and Born charges with their ground state (18 atoms, 12 k-points, further k-points of its own for the field's response, spin-polarised): 2.9 min on 16 vCPUs (AMD EPYC).", "Together these used 58 vCPU-minutes."]}}